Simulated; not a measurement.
{"formula": "CaGeO3", "space_group": "P-1", "property": "band gap", "method": {"name": "HSE06, without phonons or spin–orbit coupling, but for the values that name the coupling", "program": "dft", "known_error": "In our tests on crystals other than halides to which it gave 4 to 6 eV, HSE06 missed 14 measured band gaps by 0.4 eV on average, nearly always too narrow, and 28 edges of absorption by as much, either way."}, "notes": ["Coordinates of k are in the reciprocal axes of the conventional cell.", "The remaining notes are on the crystal's structure and ground state.", "A crystal with this formula and space group has been made, but this one began from another, predicted structure, and needn't have the same arrangement of atoms."], "values": {"band_gap_eV": 5.22, "gap_type": "direct", "valence_top_at": "Γ", "conduction_bottom_at": "Γ", "least_direct_gap_eV": 5.22, "band_gap_with_spin_orbit_eV": 5.22}, "structure": {"cell": {"a": 6.835, "b": 6.846, "c": 9.399, "alpha": 84.84, "beta": 70.65, "gamma": 77.32}, "sites": [["Ca", "2i", 0.0652, 0.4325, 0.1678], ["Ca", "2i", 0.2436, 0.2746, 0.4924], ["Ca", "2i", 0.2821, 0.8932, 0.8681], ["Ge", "2i", 0.1505, 0.9091, 0.2162], ["Ge", "2i", 0.2781, 0.7748, 0.4965], ["Ge", "2i", 0.4786, 0.4427, 0.8093], ["O", "2i", 0.0288, 0.2451, 0.7408], ["O", "2i", 0.0905, 0.1015, 0.0964], ["O", "2i", 0.0947, 0.6247, 0.5651], ["O", "2i", 0.1984, 0.9793, 0.3776], ["O", "2i", 0.2246, 0.5455, 0.9171], ["O", "2i", 0.3617, 0.8837, 0.6165], ["O", "2i", 0.3737, 0.3717, 0.2286], ["O", "2i", 0.4096, 0.7788, 0.104], ["O", "2i", 0.4803, 0.358, 0.634]], "relaxed_in": "r²SCAN", "starting_structure": "a calculated one from the Alexandria database"}, "ground_state": {"method": "r²SCAN", "program": "dft", "energy_above_hull_meV_per_atom": 21, "band_gap_eV": 4.12, "magnetic_order": "none"}, "notes_on_the_results": {"notes": ["The valence bands are as high at the zone-boundary point k = (0.5, 0.5, 0.5), to within 0.01 eV.", "Spin–orbit coupling doesn't change the gap in r²SCAN on this structure, and so is taken not to change HSE06's.", "The remaining notes are on the crystal's structure and ground state.", "The crystal lies 21 meV per atom above another structure of this formula, one from the Materials Project in space group I4_1/a."]}, "run_times": {"this_property": ["HSE06 single point with band energies (30 atoms, 18 k-points, bands at 8 k-points): 38 s on 16 vCPUs (AMD EPYC).", "r²SCAN+SOC single point with band energies (30 atoms, 24 k-points, with a search for the band edges over many further k-points): 33 s on 16 vCPUs (AMD EPYC).", "Together these used 19 vCPU-minutes.", "Of these, the runs added for a study of the band edges with spin–orbit coupling (methods run: r²SCAN+SOC) used 8.8 vCPU-minutes.", "A calculation may also rest on runs that weren't added for it."]}}